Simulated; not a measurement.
{"formula": "TiNb3Ir4", "space_group": "P4/mmm", "property": "orbital make-up of the electronic states", "method": {"name": "r²SCAN, with Löwdin's projections of the states", "program": "our DFT code", "known_error": "In our tests on 61 crystals, our DFT code and VASP agreed within 0.05 eV on a centre and 1 point on a share nine times in ten, but another choice of orbitals often changes a share by 10 to 60% of itself, and typically moves a centre by 0.1 eV, or by 0.3 for an early metal's d and 0.7 for a metal's p."}, "notes": ["Our DFT code projects the states on free atoms' orbitals, made orthogonal by Löwdin's method, and our own script averages over energy, so counts and shares are approximate.", "A shell's centre is the mean energy of the middle 80% of its filled states, over all its element's atoms, and its marks are the means around their 10% and 90% points. Its count includes its share of the bonds, so a formally empty shell has one too.", "Energies are from the Fermi level, and states are counted down to −12 eV, or −17 for Ti 3d and Nb 4d. A shell may have gaps between its marks, so its centre is a mean and needn't be a level. Weight in a distant band can pull a mark far out, and the centre too.", "Densities of states are of both spins, and are converged to about 5%, except beside narrow peaks and in dips. Those at the Fermi level are averaged over about 0.1 eV, so beside a steep edge they take in its tail.", "The rest of the states lies in shells that aren't named, such as most elements' outer s, or in no orbital, as between the atoms. Most metals' empty p shells aren't projected on, so their neighbours' counts and shares take in part of that weight.", "These states are calculated without spin–orbit coupling, which would split Ir 5d."], "values": {"filled_shells": {"Ti 3d": {"electrons_per_atom": 2.8, "centre_eV": -3.26, "lower_mark_eV": -5.6, "upper_mark_eV": -0.7}, "Nb 4d": {"electrons_per_atom": 4.2, "centre_eV": -2.71, "lower_mark_eV": -5.4, "upper_mark_eV": -0.4}, "Ir 5d": {"electrons_per_atom": 7.9, "centre_eV": -3.41, "lower_mark_eV": -5.3, "upper_mark_eV": -1.3}}, "states_at_the_fermi_level_per_eV_per_atom": 0.69, "mean_states_per_eV_per_atom_in_ranges_from_the_fermi_level": {"−1.5 to 0 eV": 0.82, "−0.3 to 0 eV": 0.65, "0 to 0.3 eV": 0.68, "0 to 1.5 eV": 0.75}, "shares_at_the_fermi_level_percent": {"Nb 4d": 50, "Ir 5d": 25, "Ti 3d": 13, "the rest": 13}, "states_at_the_fermi_level_per_eV_per_atom_of_its_element": {"Ti 3d": 0.7, "Nb 4d": 0.92, "Ir 5d": 0.34}}, "structure": {"cell": {"a": 2.889, "c": 14.958}, "sites": [["Ti", "1a", 0, 0, 0], ["Nb", "1b", 0, 0, 0.5], ["Nb", "2g", 0, 0, 0.2437], ["Ir", "2h", 0.5, 0.5, 0.1104], ["Ir", "2h", 0.5, 0.5, 0.3723]], "relaxed_in": "r²SCAN", "starting_structure": "a calculated one from the Alexandria database"}, "ground_state": {"method": "r²SCAN", "program": "our DFT code", "energy_above_hull_meV_per_atom": 5, "magnetic_order": "none"}, "notes_on_the_results": {"notes": ["Within 1.5 eV of the Fermi level the density of states, per eV and atom and averaged over about 0.1 eV, is highest (1.28) at +1.45 eV. Within 1.5 eV of the Fermi level it is lowest (0.55) at +1.00 eV."]}, "run_times": {"this_property": ["Our DFT code, r²SCAN single point with density of states (8 atoms, 432 k-points, 2,645-point k-mesh for the density of states): 16 s on 16 vCPUs (AMD EPYC)."]}}